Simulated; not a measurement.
{"formula": "EuPd2P2", "space_group": "I4/mmm", "property": "phonon-limited electrical resistivity", "method": {"name": "Harmonic phonons and their coupling to each spin's electrons by linear response in PBEsol, without spin–orbit coupling, and then the Boltzmann equation with the spins held in the ground state's order, whose result our own script scales to the converged plasma energies", "program": "dft", "known_error": "It leaves out magnons and disorder of the spins, and in our tests it gave 0.24 to 0.79 times the measured resistivities of seven magnets that are ordered at 300 K, and Fe's current a polarisation of 21%, against 77% measured in a film (arXiv:2412.20531), but no crystal in those tests has f electrons among its bands."}, "notes": ["The mesh of phonons stands for a supercell 12 Å wide.", "The resistivity that is given without an axis is the inverse of the conductivity's mean over directions, any mean free path is a mean too, and each plasma energy a root mean square.", "Magnons and disorder of the spins are left out. They add to the resistivity and mix the two spins' currents, the more so the nearer the ordering temperature is, which isn't calculated here. PBEsol treats the f electrons of Eu as ordinary band electrons, which is wrong where they are nearly localised.", "A magnet's phonons are interpolated plainly, with no correction from the mesh for the Fermi surface, which can put λ a fifth or more off.", "These numbers are for spins that are held in order, which can itself make directions differ. If the real crystal orders only below 300 K, or not at all, then at 300 K its current isn't polarised, and any disordered moments may scatter more than the phonons do.", "It's in PBEsol since we don't run r²SCAN's linear response on magnets.", "The remaining notes are on the crystal's structure and ground state.", "r²SCAN puts Eu's filled 4f levels too high, which narrows the gap of a compound of divalent Eu or closes it, and its volume can be 5% too small.", "r²SCAN can choose the wrong magnetic order in a metal."], "caution": "Some of these results are doubtful; see the notes after them.", "values": {"resistivity_300K_microohm_cm": 21, "principal_resistivity_300K_microohm_cm": [13, 23, 41], "current_weighted_mean_free_path_300K_nm": 8.4, "size_of_the_currents_spin_polarisation_percent": 0, "carriers_by_spin": {"each": {"plasma_energy_eV": 2.5, "states_at_fermi_level_per_eV_per_atom": 0.26, "electron_phonon_coupling_lambda": 0.22, "transport_electron_phonon_coupling": 0.25}}}, "structure": {"cell": {"a": 4.176, "c": 9.816}, "sites": [["Eu", "2a", 0, 0, 0], ["Pd", "4d", 0, 0.5, 0.25], ["P", "4e", 0, 0, 0.3876]], "relaxed_in": "r²SCAN", "starting_structure": "a calculated one from the Materials Project"}, "measured": ["The measured Néel temperature is 18.2 K, from magnetisation and resistivity, on a single crystal (Drachuck et al., arXiv:1601.03025, 2016)."], "ground_state": {"method": "r²SCAN", "program": "dft", "energy_above_hull_meV_per_atom": 0, "magnetic_order": "antiferromagnetic"}, "notes_on_the_results": {"notes": ["The values aren't for the structure given, but for the one to which it relaxes again in PBEsol, where its volume is 3.5% smaller. The moments within its atoms' spheres are 2% below the ground state's.", "The two spins conduct alike along every direction, so the current isn't polarised.", "Any mean free path isn't scaled to the converged plasma energies, and its convergence wasn't checked. With an eighth of the points on the mesh for the Fermi surface, the resistivity differs by up to 6%. For any spin that carries much of the current, the full mesh's density of states is within 3% of the converged one. The phonons' own mesh wasn't refined. At q = (0, 0, 1), q = (0, 0.25, −0.25), q = (0.5, 0, 0.5), q = (0.5, 0.25, 0.25) and q = (0.5, 0.5, 0) in the reciprocal axes of the cell that is given, where a distortion would double the magnetic cell, the phonons are merely interpolated, so an instability there could be missed.", "The remaining notes are on the crystal's structure and ground state.", "Learned potentials relaxed some other structures of this formula and put them higher, and DFT didn't calculate them, so one may still be lower."]}, "run_times": {"this_property": ["PBEsol single point (10 atoms, 64 k-points, spin-polarised): 10 s on 4 vCPUs (Intel Xeon).", "PBEsol single point (10 atoms, 576 k-points, spin-polarised): 30 s on 16 vCPUs (Intel Xeon).", "PBEsol relaxation (10 atoms, 240 k-points, spin-polarised, 6 steps): 18 s on 16 vCPUs (Intel Xeon).", "PBEsol DFPT electron–phonon coupling with its ground state and Boltzmann resistivity (10 atoms, 324 k-points, 12-point q-mesh, 6,144-point fine k- and q-mesh, spin-polarised): 4.2 h on 60 vCPUs (AMD EPYC).", "Together these used 253 vCPU-hours."]}}